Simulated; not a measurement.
{"formula": "Ca2Ni3AgSb4", "space_group": "P-4m2", "property": "Mössbauer parameters", "of": {"nucleus": "121Sb"}, "method": {"name": "r²SCAN", "program": "dft", "known_error": "In our tests its isomer shifts missed 16 measured ones by 0.5 mm/s on average, and its quadrupole couplings missed 83 measured ones of various elements, three of them Sb's, by 10% in the median."}, "notes": ["The parameters are for atoms at rest. Velocities are for the γ ray of 37.13 keV. The coupling is eQVzz, for the ground level's tabulated quadrupole moment Q of −543 mb (Stone, IAEA, INDC(NDS)-0833, 2021). A site's number counts its element's sites in the structure's order.", "The isomer shift is against InSb, from the density at the nucleus by a straight line that is fitted to the measured shifts of 16 sites. In our tests that line put InSb itself at +0.47 mm/s, and not at zero. How well it ranks similar crystals hasn't been tested.", "Spin–orbit coupling is left out, which can move the gradients at and beside Sb. In our tests it moved some heavy elements' by next to nothing, and Bi's in Bi₂Se₃ by over half."], "structure": {"cell": {"a": 4.464, "c": 10.476}, "sites": [["Ca", "2g", 0, 0.5, 0.248], ["Ni", "1a", 0, 0, 0], ["Ni", "2g", 0, 0.5, 0.6186], ["Ag", "1b", 0.5, 0.5, 0], ["Sb", "1c", 0.5, 0.5, 0.5], ["Sb", "1d", 0, 0, 0.5], ["Sb", "2g", 0, 0.5, 0.8552]], "relaxed_in": "r²SCAN", "starting_structure": "a calculated one from the Alexandria database"}, "values": {"sites": {"Sb1": {"isomer_shift_mm_per_s": -0.03, "quadrupole_coupling_mm_per_s": 7.92, "Vzz_1e21_V_per_m2": -18.1, "asymmetry": 0, "Vzz_axis": "along c"}, "Sb2": {"isomer_shift_mm_per_s": -0.04, "quadrupole_coupling_mm_per_s": 8.09, "Vzz_1e21_V_per_m2": -18.5, "asymmetry": 0, "Vzz_axis": "along c"}, "Sb3": {"isomer_shift_mm_per_s": 1.61, "quadrupole_coupling_mm_per_s": 1.4, "Vzz_1e21_V_per_m2": -3.19, "asymmetry": 0.77, "Vzz_axis": "along c (towards a neighbouring Ni)"}}, "mean_isomer_shift_mm_per_s": 0.79}, "ground_state": {"method": "r²SCAN", "program": "dft", "energy_above_hull_meV_per_atom": 79, "magnetic_order": "none"}, "notes_on_the_results": {"notes": ["By Löwdin's projections, Sb1's valence shell holds 1.67 s and 3.57 p electrons, of which the p orbital along the axis of Vzz holds 1.37 electrons, and the two across it 1.10 each on average; Sb2's valence shell holds 1.67 s and 3.57 p electrons, of which the p orbital along the axis of Vzz holds 1.37 electrons, and the two across it 1.10 each on average; Sb3's valence shell holds 1.62 s and 4.00 p electrons, of which the p orbital along the axis of Vzz holds 1.31 electrons, and the two across it 1.34 each on average. These counts move charge from anions to cations, so they compare only between sites with like neighbours, and to about 0.03 electron. In our tests such counts followed large changes of a gradient, but not always those of about 10%. In a few test crystals an s electron was worth about −19 mm/s of shift, and a p electron +1."]}, "run_times": {"this_property": ["r²SCAN single point with electric field gradients (10 atoms, 1,960 k-points): 63 s on 16 vCPUs (Intel Xeon).", "r²SCAN single point with electric field gradients (10 atoms, 864 k-points): 1.9 min on 4 vCPUs (Intel Xeon).", "r²SCAN single point (10 atoms, 432 k-points): 98 s on 4 vCPUs (Intel Xeon).", "Together these used 31 vCPU-minutes."]}}